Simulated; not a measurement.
{"formula": "CaSnP4O12", "space_group": "C2/c", "property": "pair of antisites", "of": {"defect": "Ca and Sn on each other's sites", "charge": 0}, "method": {"name": "r²SCAN supercell, relaxed in a fixed cell", "program": "dft", "known_error": "It wasn't checked against measurement; in seven tests a larger cell changed it by up to 0.34 eV, and may change it by more where the two atoms aren't neighbours or leave their sites."}, "notes": ["Only the neutral defect was calculated, though in a crystal with a gap a charged one may cost less.", "The values leave out spin–orbit coupling.", "The remaining notes are on the crystal's structure and ground state.", "The gap in r²SCAN is typically 20 to 30% too narrow, by our tests.", "With spin–orbit coupling a gap in r²SCAN is usually too narrow, so it needn't be nearer the real one than the gap without."], "caution": "The crystal's structure or ground state is in some doubt; see the notes after the results.", "values": {"energy_to_exchange_two_nearby_atoms_eV": null}, "structure": {"cell": {"a": 12.966, "b": 8.77, "c": 11.066, "beta": 120.53}, "sites": [["Ca", "4e", 0, 0.5278, 0.25], ["Sn", "4c", 0.25, 0.25, 0], ["P", "8f", 0.005, 0.231, 0.4781], ["P", "8f", 0.184, 0.0058, 0.6799], ["O", "8f", 0.0322, 0.2687, 0.9165], ["O", "8f", 0.0429, 0.3562, 0.4205], ["O", "8f", 0.1021, 0.1424, 0.1523], ["O", "8f", 0.1069, 0.1029, 0.5395], ["O", "8f", 0.2065, 0.4555, 0.8232], ["O", "8f", 0.1995, 0.0849, 0.8058]], "relaxed_in": "r²SCAN", "starting_structure": "a calculated one from the Materials Project"}, "ground_state": {"method": "r²SCAN", "program": "dft", "energy_above_hull_meV_per_atom": 56, "magnetic_order": "none"}, "notes_on_the_results": {"notes": ["Its energy isn't settled. It moves atoms over 5.2 Å away by up to 0.8 Å, so the whole supercell is changing its structure. The crystal itself has a lower form, into which the defect lets it relax. With both atoms back on their own sites, the supercell of 108 atoms relaxes to 6 meV per atom under the crystal, or 0.69 eV in all. There O has moved furthest, by 0.51 Å, and to within 0.1 Å the space group is C2. In a supercell of 108 atoms that repeats every 11.1 Å, the calculation gave −0.47 eV for the exchange of Ca–Sn (3.58 Å). The swap is set against the supercell relaxed without it, which lies 0.69 eV under the undistorted crystal. A lone swap's energy in this crystal may be very different, so nothing here counts as a value. A learned potential (PET-OMat) finds the crystal itself ready to distort, as DFT does, so DFT started from the undistorted crystal. Other minima weren't looked for, and one may be lower.", "The remaining notes are on the crystal's structure and ground state.", "The crystal's relaxation moved far from the starting structure."]}, "run_times": {"this_property": ["The learned potential PET-OMat, relaxations of a supercell with an antisite pair (108 atoms, 1 defect position): 2.6 min on 16 vCPUs (AMD EPYC).", "r²SCAN relaxation in a fixed cell, 2 runs (108 atoms, 4 k-points): 3.6 min (9 steps) and 18 min (50 steps) on 16 vCPUs (AMD EPYC).", "r²SCAN single point, 5 runs: from 7 s (36 atoms, 36 k-points) to 4.6 min (108 atoms, 4 k-points, spin-polarised) on 16 vCPUs, summing to 10 min.", "r²SCAN single point (36 atoms, 12 k-points): 14 s on 4 vCPUs (AMD EPYC).", "Together these used 9.1 vCPU-hours.", "Its runs, timed or not, include those on the perfect crystal."]}}